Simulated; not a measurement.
{"material": "amorphous SiO₂/largely crystalline HfO₂ with an oxide layer of 50% Ce and 50% Li", "family": "dipole layers between amorphous silica and largely crystalline hafnia", "design": {"dopant": "Li", "codopant": "Ce", "share": 50}, "added_cations_1e14_per_cm2": {"Ce": 3.63, "Li": 3.63}, "method": "Learned potentials made this structure. NEP89 quenched the two films, and PET-MAD relaxed them, and then, with every mass set to 25 u, melted the middle of the stack at 5000 K, held it at 3200 K for 4.5 ps, cooled it to 1400 K in 9 ps and then to 100 K, and relaxed it. r²SCAN at 500 eV (PAW, Γ point, dipole correction) then relaxed it for up to 12 steps, towards 0.12 eV/Å. Atoms tagged 0 stayed where the potentials put them, and those tagged 2 moved as one body. The undoped stacks' and crystalline oxides' values were calculated beforehand in the DFT code, with the same PAW files. A threshold shift is the vacuum step of a blank, which is the same stack with a layer of HfO₂, less this stack's.", "check_against_measurements": "This method missed its check: for six elements, differences between mean shifts were 0.32 V off, where 0.25 was allowed and predicting no change gives 0.44. That supports a large change's direction, and not its size. The other quantities are unchecked. No measured shift was compared for Ce. No measured shift was compared for Li.", "limits": "There is no silicon channel, gate metal or fixed charge, and the layer was put at the interface by hand. The potentials have no explicit long-range electrostatics. PET-MAD's energies favour large dipoles more than r²SCAN's do, so it probably exaggerates differences between layers. The slab's free faces can set its gap. The melt's height is fixed by an assumed volume for each oxide, which the added thickness mostly repeats.", "note": "This is one small glass. Its step scatters from glass to glass by 0.6 to 1.2 V, depending on the layer, so only the mean of many is a prediction. A state's shares are as the DFT code divides it among the atoms, and another division would give other shares.", "zero_of_the_shifts": "The blank only adds HfO₂ to HfO₂, which should shift nothing, yet its vacuum step lies 0.26 ± 0.05 V from that of the stack with no layer, for an unknown cause. So the zero of these shifts is unsure by about that much, and those from the blank were mostly more negative than the measured ones.", "threshold_shift_of_all_cells_V": {"mean": -0.729, "standard_error": 0.064, "cells": 121, "mean_from_the_stack_with_no_layer": -0.467}, "r2SCAN": {"vacuum_step_hafnia_less_silica_eV": -1.146, "slab_gap_eV": 1.606, "highest_filled_state_shares": {"O": 0.93, "Si": 0.0, "Hf": 0.03, "Ce": 0.03, "Li": 0.0}, "lowest_empty_state_shares": {"O": 0.05, "Si": 0.0, "Hf": 0.0, "Ce": 0.95, "Li": 0.0}, "threshold_shift_V": -0.716, "largest_force_left_eV_per_angstrom": 0.674, "dopants": {"Ce": {"effective_coordination_number": 5.02, "oxygen_bond_angstrom": 2.237, "share_of_its_oxygens_on_Si": 0.57, "share_of_its_oxygens_on_Hf": 0.38}, "Li": {"effective_coordination_number": 3.14, "oxygen_bond_angstrom": 1.956, "share_of_its_oxygens_on_Si": 0.5, "share_of_its_oxygens_on_Hf": 0.42}}, "Si_O_Si_bridges": 41, "oxygens_on_one_Si": 15, "O_O_bonds": 0}, "structure_from_the_learned_potentials": {"cell_angstrom": [10.5, 10.5, 28.0], "elements": "O O O O Si O Si O O O O O Si O O Si Si Si O Si Si O O O Si O Si O O Si O O O Si O O O O O Si Si O O Si O O O O O Si Si O O O O O O Si Si O Si O O O Si Si O O Si O O Si O Hf Hf O O O O O O O O O O O O Hf O O Hf Hf O O O Hf Hf O O Hf O Hf Hf O Hf Hf Hf Hf O O Hf O Hf O O O O O O O O O O Hf O O O O Hf Hf Hf Hf O O O O Hf O Hf O O Hf O O O Ce O O Ce O Ce O Ce O O Li Li Li Li O O O", "tags": "010011110010000101000110111100010010000011101100100010111111000110101101212112222211122112221222111211121121112222121111211121222112122222212111111111111111111111", "positions_angstrom": [[7.958, 3.794, 7.456], [6.495, 8.757, 9.771], [5.118, 6.359, 5.156], [9.864, 5.05, 5.905], [1.417, 9.344, 9.58], [0.608, 3.02, 9.439], [6.529, 2.604, 13.755], [5.777, 0.562, 10.602], [9.252, 0.925, 7.607], [0.346, 1.408, 5.474], [4.511, 4.305, 11.278], [6.62, 9.999, 7.47], [1.799, 3.466, 8.418], [5.679, 4.941, 7.244], [5.818, 0.955, 5.296], [1.378, 1.239, 14.311], [1.825, 1.175, 6.152], [4.13, 0.132, 10.458], [1.164, 7.209, 6.362], [4.845, 2.131, 5.847], [5.746, 4.946, 5.612], [6.326, 3.631, 9.525], [6.428, 2.944, 12.176], [1.703, 10.051, 6.157], [3.337, 3.302, 10.768], [5.437, 1.466, 14.195], [8.614, 5.324, 11.066], [8.79, 6.795, 10.372], [5.318, 7.782, 7.485], [0.31, 5.913, 6.936], [3.46, 8.271, 5.81], [3.592, 1.709, 10.69], [8.858, 8.914, 8.636], [5.643, 9.071, 8.418], [2.527, 9.944, 10.528], [2.117, 8.838, 8.236], [7.311, 4.863, 5.147], [4.976, 3.59, 5.095], [1.847, 2.175, 7.44], [2.095, 8.552, 6.637], [9.611, 7.576, 9.222], [0.364, 0.589, 15.462], [8.279, 0.415, 10.089], [9.296, 1.217, 5.977], [0.2, 1.824, 13.339], [3.143, 3.787, 9.203], [4.357, 10.012, 8.736], [9.771, 6.56, 7.962], [8.856, 3.958, 10.252], [6.4, 3.652, 7.928], [5.002, 7.804, 5.885], [8.697, 2.614, 5.401], [0.479, 8.042, 9.998], [8.28, 0.032, 5.428], [0.308, 0.033, 9.401], [7.461, 9.441, 12.157], [7.975, 1.856, 13.767], [9.271, 10.452, 8.904], [6.998, 10.031, 10.708], [7.03, 5.346, 11.472], [6.719, 10.214, 5.832], [3.318, 1.574, 5.574], [5.481, 2.404, 7.357], [2.04, 3.678, 11.685], [3.539, 9.025, 15.886], [8.514, 4.124, 5.959], [4.329, 9.806, 12.006], [6.064, 8.851, 5.208], [6.094, 4.062, 11.089], [9.799, 5.128, 12.183], [1.253, 4.799, 7.669], [3.106, 9.365, 12.987], [6.336, 2.376, 21.081], [8.582, 9.318, 18.844], [7.801, 2.374, 22.474], [2.246, 2.365, 15.061], [10.226, 4.135, 19.237], [1.083, 5.877, 21.084], [1.083, 9.381, 21.081], [1.086, 2.38, 21.091], [9.059, 9.39, 20.883], [3.847, 7.63, 22.84], [9.902, 3.774, 15.24], [10.253, 0.645, 19.28], [9.878, 7.197, 13.995], [6.653, 4.122, 22.903], [3.81, 9.391, 20.884], [0.848, 0.44, 17.591], [5.183, 2.523, 17.147], [3.845, 4.128, 22.85], [5.223, 7.625, 21.374], [7.806, 5.874, 22.472], [7.788, 2.418, 16.834], [1.408, 7.629, 22.893], [9.061, 2.378, 20.892], [5.217, 0.627, 21.373], [6.622, 4.183, 16.792], [4.29, 8.003, 16.907], [4.998, 7.588, 19.282], [10.467, 0.63, 21.376], [4.877, 0.683, 19.139], [6.388, 7.432, 17.036], [4.113, 9.329, 18.664], [6.658, 7.625, 22.899], [3.946, 5.831, 18.733], [9.204, 1.924, 15.336], [7.806, 9.378, 22.47], [3.862, 2.554, 18.713], [7.743, 0.774, 18.824], [2.138, 9.539, 18.402], [2.555, 5.877, 22.47], [6.333, 9.376, 21.084], [2.554, 2.378, 22.478], [9.093, 4.129, 22.847], [2.849, 4.256, 17.966], [1.401, 0.627, 22.902], [2.292, 1.746, 17.874], [1.959, 8.699, 15.945], [6.668, 8.14, 15.19], [7.732, 4.178, 18.63], [9.092, 0.626, 22.848], [10.196, 7.64, 19.277], [4.987, 4.139, 19.355], [9.034, 5.82, 18.64], [6.65, 0.627, 22.899], [10.419, 6.071, 17.136], [3.843, 0.63, 22.847], [1.405, 4.131, 22.905], [10.47, 7.63, 21.371], [6.404, 0.812, 17.303], [0.946, 7.786, 17.58], [10.469, 4.126, 21.379], [10.243, 2.208, 17.258], [9.06, 5.88, 20.887], [9.097, 7.631, 22.84], [3.813, 5.875, 20.887], [2.554, 9.382, 22.468], [3.81, 2.382, 20.892], [5.218, 4.123, 21.378], [4.198, 10.413, 16.531], [6.334, 5.873, 21.088], [8.951, 2.514, 18.773], [7.793, 5.861, 16.668], [4.059, 8.979, 14.333], [7.531, 0.185, 15.75], [1.212, 3.996, 16.504], [2.264, 0.154, 13.517], [6.487, 3.844, 14.802], [0.014, 3.017, 11.53], [7.762, 7.457, 18.645], [1.044, 6.386, 13.388], [6.442, 9.353, 17.885], [6.37, 9.91, 14.098], [2.213, 8.076, 12.684], [5.284, 5.668, 17.181], [4.02, 1.779, 15.509], [9.225, 5.951, 15.455], [8.674, 8.027, 12.761], [9.317, 3.145, 8.72], [1.801, 5.464, 15.079], [9.937, 9.326, 17.377], [2.333, 6.901, 18.567]]}, "structure_after_r2SCAN": {"cell_angstrom": [10.5, 10.5, 28.0], "elements": "O O O O Si O Si O O O O O Si O O Si Si Si O Si Si O O O Si O Si O O Si O O O Si O O O O O Si Si O O Si O O O O O Si Si O O O O O O Si Si O Si O O O Si Si O O Si O O Si O Hf Hf O O O O O O O O O O O O Hf O O Hf Hf O O O Hf Hf O O Hf O Hf Hf O Hf Hf Hf Hf O O Hf O Hf O O O O O O O O O O Hf O O O O Hf Hf Hf Hf O O O O Hf O Hf O O Hf O O O Ce O O Ce O Ce O Ce O O Li Li Li Li O O O", "tags": "010011110010000101000110111100010010000011101100100010111111000110101101212112222211122112221222111211121121112222121111211121222112122222212111111111111111111111", "positions_angstrom": [[7.958, 3.794, 7.456], [6.529, 8.811, 9.74], [5.118, 6.359, 5.156], [9.864, 5.05, 5.905], [1.423, 9.28, 9.604], [0.605, 3.033, 9.466], [6.986, 2.36, 13.468], [5.804, 0.666, 10.487], [9.252, 0.925, 7.607], [0.346, 1.408, 5.474], [4.51, 4.172, 11.368], [6.62, 9.999, 7.47], [1.799, 3.466, 8.418], [5.679, 4.941, 7.244], [5.818, 0.955, 5.296], [1.784, 0.701, 13.718], [1.825, 1.175, 6.152], [4.188, 0.1, 10.373], [1.164, 7.209, 6.362], [4.845, 2.131, 5.847], [5.746, 4.946, 5.612], [6.298, 3.699, 9.506], [6.604, 2.852, 11.992], [1.703, 10.051, 6.157], [3.287, 3.235, 10.827], [6.035, 1.07, 13.798], [8.582, 5.358, 11.124], [8.739, 6.747, 10.311], [5.318, 7.782, 7.485], [0.31, 5.913, 6.936], [3.46, 8.271, 5.81], [3.522, 1.618, 10.759], [8.858, 8.914, 8.636], [5.643, 9.071, 8.418], [2.57, 9.789, 10.593], [2.117, 8.838, 8.236], [7.311, 4.863, 5.147], [4.976, 3.59, 5.095], [1.847, 2.175, 7.44], [2.095, 8.552, 6.637], [9.583, 7.56, 9.227], [0.745, 0.088, 14.866], [8.324, 0.516, 10.002], [9.296, 1.217, 5.977], [0.714, 1.188, 12.599], [3.129, 3.732, 9.26], [4.357, 10.012, 8.736], [9.771, 6.56, 7.962], [8.84, 3.969, 10.324], [6.4, 3.652, 7.928], [5.002, 7.804, 5.885], [8.697, 2.614, 5.401], [0.46, 8.006, 9.986], [8.28, 0.032, 5.428], [0.362, 0.004, 9.379], [7.59, 9.545, 11.998], [8.574, 1.955, 13.242], [9.328, 10.444, 8.882], [7.04, 10.144, 10.582], [6.987, 5.348, 11.512], [6.719, 10.214, 5.832], [3.318, 1.574, 5.574], [5.481, 2.404, 7.357], [1.987, 3.718, 11.721], [3.98, 8.441, 15.284], [8.514, 4.124, 5.959], [4.623, 9.425, 11.629], [6.064, 8.851, 5.208], [6.097, 4.05, 11.075], [9.763, 5.179, 12.25], [1.253, 4.799, 7.669], [3.372, 8.746, 12.447], [6.947, 1.763, 20.535], [9.214, 8.716, 18.322], [8.412, 1.76, 21.928], [2.682, 1.85, 14.402], [10.82, 3.502, 18.722], [1.694, 5.263, 20.538], [1.694, 8.768, 20.535], [1.697, 1.766, 20.544], [9.67, 8.776, 20.337], [4.458, 7.017, 22.294], [10.552, 3.222, 14.6], [10.904, 0.047, 18.714], [10.716, 6.703, 14.508], [7.264, 3.509, 22.357], [4.421, 8.777, 20.338], [1.418, -0.188, 16.964], [5.673, 1.861, 16.672], [4.456, 3.515, 22.304], [5.834, 7.011, 20.828], [8.416, 5.26, 21.926], [8.326, 1.939, 16.458], [2.019, 7.016, 22.347], [9.672, 1.764, 20.345], [5.828, 0.013, 20.827], [6.954, 3.606, 16.709], [4.806, 7.526, 16.334], [5.565, 6.971, 18.738], [11.078, 0.016, 20.83], [5.416, 0.054, 18.59], [6.908, 6.858, 16.528], [4.646, 8.693, 18.151], [7.269, 7.011, 22.353], [4.392, 5.242, 18.23], [9.59, 1.38, 14.899], [8.416, 8.765, 21.924], [4.34, 1.923, 18.198], [8.364, 0.136, 18.284], [2.733, 9.028, 17.828], [3.166, 5.263, 21.924], [6.944, 8.762, 20.538], [3.165, 1.764, 21.932], [9.704, 3.515, 22.301], [3.282, 3.624, 17.711], [2.012, 0.013, 22.356], [2.905, 1.149, 17.071], [2.394, 8.216, 15.445], [7.334, 7.617, 14.724], [8.289, 3.564, 18.345], [9.703, 0.013, 22.302], [10.77, 7.062, 18.702], [5.653, 3.509, 18.704], [9.533, 5.217, 18.187], [7.261, 0.013, 22.353], [10.941, 5.284, 16.736], [4.454, 0.016, 22.3], [2.016, 3.517, 22.359], [11.081, 7.016, 20.825], [6.986, 0.248, 16.805], [1.373, 7.075, 16.887], [11.08, 3.513, 20.833], [10.79, 1.626, 16.698], [9.671, 5.266, 20.341], [9.708, 7.017, 22.294], [4.424, 5.261, 20.341], [3.165, 8.768, 21.922], [4.421, 1.768, 20.346], [5.828, 3.51, 20.832], [4.774, 9.875, 15.556], [6.945, 5.259, 20.542], [9.558, 1.922, 18.278], [8.265, 5.214, 16.366], [4.368, 8.099, 13.715], [8.114, -0.183, 15.112], [1.79, 3.34, 15.999], [2.681, -0.539, 13.262], [6.86, 3.417, 14.678], [-0.119, 2.912, 11.596], [8.298, 6.938, 18.144], [1.495, 5.837, 13.193], [6.903, 8.803, 17.249], [6.422, 9.419, 13.713], [2.471, 7.466, 12.119], [5.683, 5.187, 16.667], [4.437, 1.225, 14.99], [9.695, 4.98, 15.103], [9.193, 7.84, 14.303], [9.339, 3.189, 8.76], [2.462, 4.99, 14.86], [10.478, 8.726, 16.785], [2.887, 6.422, 17.919]]}, "run_times": ["melt and quench of 2 cells with the learned potential PET-MAD, 64 runs (162 atoms): 2,129 to 5,358 s each on 4 vCPUs (AMD EPYC, Intel Xeon).", "r²SCAN relaxation, 128 runs (162 atoms): 332 to 5,263 s each on 16 vCPUs (AMD EPYC, Intel Xeon).", "HSE06 single point, 4 runs (162 atoms): 456 to 1,578 s each on 16 vCPUs (AMD EPYC, Intel Xeon)."]}